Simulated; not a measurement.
{"material": "amorphous SiO₂/largely crystalline HfO₂ with an oxide layer of 75% W and 25% Na", "family": "dipole layers between amorphous silica and largely crystalline hafnia", "design": {"dopant": "W", "codopant": "Na", "share": 25}, "added_cations_1e14_per_cm2": {"Na": 1.81, "W": 5.44}, "method": "Learned potentials made this structure. NEP89 quenched the two films, and PET-MAD relaxed them, and then, with every mass set to 25 u, melted the middle of the stack at 5000 K, held it at 3200 K for 4.5 ps, cooled it to 1400 K in 9 ps and then to 100 K, and relaxed it. r²SCAN at 500 eV (PAW, Γ point, dipole correction) then relaxed it for up to 12 steps, towards 0.12 eV/Å. Atoms tagged 0 stayed where the potentials put them, and those tagged 2 moved as one body. The undoped stacks' and crystalline oxides' values were calculated beforehand in the DFT code, with the same PAW files. A threshold shift is the vacuum step of a blank, which is the same stack with a layer of HfO₂, less this stack's.", "check_against_measurements": "This method missed its check: for six elements, differences between mean shifts were 0.32 V off, where 0.25 was allowed and predicting no change gives 0.44. That supports a large change's direction, and not its size. The other quantities are unchecked. No measured shift was compared for Na. No measured shift was compared for W.", "limits": "There is no silicon channel, gate metal or fixed charge, and the layer was put at the interface by hand. The potentials have no explicit long-range electrostatics. PET-MAD's energies favour large dipoles more than r²SCAN's do, so it probably exaggerates differences between layers. The slab's free faces can set its gap. The melt's height is fixed by an assumed volume for each oxide, which the added thickness mostly repeats.", "note": "This is one small glass. Its step scatters from glass to glass by 0.6 to 1.2 V, depending on the layer, so only the mean of many is a prediction. A state's shares are as the DFT code divides it among the atoms, and another division would give other shares.", "zero_of_the_shifts": "The blank only adds HfO₂ to HfO₂, which should shift nothing, yet its vacuum step lies 0.26 ± 0.05 V from that of the stack with no layer, for an unknown cause. So the zero of these shifts is unsure by about that much, and those from the blank were mostly more negative than the measured ones.", "threshold_shift_of_all_cells_V": {"mean": -0.614, "standard_error": 0.08, "cells": 126, "mean_from_the_stack_with_no_layer": -0.355}, "r2SCAN": {"vacuum_step_hafnia_less_silica_eV": -0.909, "slab_gap_eV": 2.931, "highest_filled_state_shares": {"O": 0.95, "Si": 0.0, "Hf": 0.05, "Na": 0.0, "W": 0.0}, "lowest_empty_state_shares": {"O": 0.39, "Si": 0.01, "Hf": 0.02, "Na": 0.0, "W": 0.58}, "threshold_shift_V": -1.094, "largest_force_left_eV_per_angstrom": 0.071, "dopants": {"Na": {"effective_coordination_number": 4.37, "oxygen_bond_angstrom": 2.459, "share_of_its_oxygens_on_Si": 0.0, "share_of_its_oxygens_on_Hf": 0.6}, "W": {"effective_coordination_number": 4.45, "oxygen_bond_angstrom": 1.832, "share_of_its_oxygens_on_Si": 0.23, "share_of_its_oxygens_on_Hf": 0.38}}, "Si_O_Si_bridges": 45, "oxygens_on_one_Si": 6, "O_O_bonds": 0}, "structure_from_the_learned_potentials": {"cell_angstrom": [10.5, 10.5, 31.0], "elements": "O O Si O Si Si Si O O O O Si O O O O O O O Si O Si O Si O Si Si O O Si O Si O O O O O Si O O Si O Si Si O O Si O O O O Si Si O O O Si O Si O O O O O O O O Si O Si Si O Hf O O Hf O Hf O O Hf O Hf O O O O O Hf Hf O O Hf O O O O Hf O O Hf O O O O O O O Hf Hf O O O O Hf O Hf O Hf Hf O O Hf Hf Hf O O Hf O O Hf O Hf O O O O Hf O Hf O O O O O Na O O W W O O W O W O W W O O O O Na O O O O O O O O", "tags": "011100011011011010010101011011011011110001000101111110110001100010011101221111111222212112211211212112111122122121222221122211212222211122112121111111111111111111111111111", "positions_angstrom": [[1.367, 3.552, 9.356], [0.552, 3.824, 11.854], [6.726, 5.131, 9.888], [5.44, 6.307, 15.378], [2.68, 0.043, 7.561], [1.785, 3.06, 7.86], [7.221, 2.867, 6.244], [6.023, 0.66, 13.902], [9.134, 9.956, 11.206], [1.906, 1.447, 7.793], [6.742, 8.679, 11.513], [5.489, 7.651, 11.499], [5.672, 4.278, 8.948], [8.32, 0.755, 18.08], [5.165, 7.354, 13.034], [3.459, 10.0, 8.907], [2.192, 3.081, 13.712], [0.466, 3.497, 6.934], [2.461, 7.602, 8.886], [4.469, 1.123, 13.861], [6.526, 1.433, 5.843], [9.211, 6.925, 13.454], [8.234, 2.994, 7.597], [7.555, 9.932, 10.882], [9.153, 5.465, 6.867], [5.169, 5.976, 13.839], [10.028, 1.29, 14.337], [6.089, 9.77, 7.077], [7.07, 0.818, 11.563], [7.316, 1.278, 13.104], [8.081, 5.749, 9.185], [10.424, 8.992, 11.22], [1.658, 1.501, 11.231], [5.876, 3.805, 6.457], [1.274, 9.444, 11.998], [9.766, 7.684, 12.059], [5.898, 6.295, 10.689], [1.669, 3.111, 10.892], [10.291, 7.312, 8.18], [7.688, 7.738, 7.655], [4.943, 3.433, 7.768], [0.864, 0.702, 13.687], [8.811, 6.591, 7.988], [9.366, 3.856, 6.714], [3.839, 0.305, 6.413], [4.064, 8.3, 11.002], [5.399, 0.698, 6.81], [3.812, 5.158, 13.499], [8.891, 5.365, 12.967], [6.355, 5.038, 13.331], [10.387, 7.336, 14.536], [0.73, 3.776, 13.477], [7.61, 4.367, 12.625], [5.242, 8.067, 8.867], [7.358, 4.187, 11.041], [3.132, 3.693, 11.358], [3.756, 8.474, 9.438], [8.5, 3.417, 5.325], [6.584, 8.789, 8.245], [4.654, 2.639, 13.306], [0.898, 5.166, 14.231], [1.533, 9.385, 7.264], [3.312, 3.668, 7.558], [7.314, 9.8, 9.294], [8.659, 0.639, 13.78], [0.505, 9.265, 9.657], [5.182, 1.82, 8.0], [1.839, 0.394, 12.435], [7.603, 2.858, 13.203], [3.495, 3.689, 12.95], [1.046, 8.33, 8.443], [10.072, 4.053, 20.23], [8.396, 9.679, 24.141], [4.898, 0.615, 25.668], [1.566, 0.856, 18.021], [1.613, 0.068, 20.228], [8.892, 8.71, 19.514], [4.942, 5.433, 20.308], [8.451, 9.446, 21.922], [3.108, 6.509, 20.061], [10.129, 2.654, 21.614], [10.143, 5.547, 23.859], [1.391, 4.428, 24.145], [3.146, 0.291, 23.856], [3.144, 5.538, 23.85], [7.924, 7.244, 14.46], [10.146, 0.296, 23.848], [8.31, 4.141, 22.059], [1.346, 5.354, 20.375], [6.645, 7.014, 25.241], [1.393, 0.613, 25.669], [10.073, 2.897, 14.15], [4.884, 0.173, 20.413], [1.391, 3.055, 25.619], [1.345, 1.608, 21.651], [0.845, 8.678, 19.627], [4.89, 3.057, 25.623], [8.373, 5.366, 20.435], [3.143, 3.013, 23.663], [1.403, 4.828, 18.363], [6.625, 2.749, 21.539], [8.392, 5.867, 25.675], [3.189, 4.0, 19.926], [1.479, 4.128, 22.003], [1.262, 6.87, 21.768], [3.205, 1.319, 20.073], [10.144, 8.27, 23.662], [6.644, 8.268, 23.658], [6.665, 7.992, 21.526], [10.145, 7.017, 25.247], [4.895, 5.865, 25.664], [4.893, 4.17, 21.944], [10.146, 3.02, 23.661], [10.188, 0.842, 19.765], [3.146, 7.012, 25.238], [3.145, 8.264, 23.654], [10.146, 1.763, 25.243], [6.646, 0.296, 23.851], [6.646, 1.761, 25.246], [3.152, 2.737, 21.545], [6.51, 1.394, 19.946], [8.396, 0.614, 25.669], [1.395, 9.678, 24.14], [3.145, 1.762, 25.247], [10.139, 8.079, 21.385], [4.901, 1.637, 21.884], [8.394, 8.309, 25.614], [3.105, 7.958, 21.531], [4.894, 8.306, 25.612], [8.397, 3.055, 25.616], [4.894, 4.424, 24.144], [6.646, 5.543, 23.853], [8.395, 4.43, 24.146], [3.892, 1.078, 15.386], [7.314, 5.118, 16.911], [10.091, 6.499, 19.742], [1.397, 8.307, 25.613], [4.896, 9.678, 24.14], [4.882, 9.411, 22.053], [8.115, 0.099, 20.124], [1.397, 5.866, 25.67], [8.403, 1.613, 21.567], [6.64, 3.016, 23.665], [6.46, 9.362, 20.061], [1.365, 9.447, 21.967], [4.127, 7.955, 17.965], [3.396, 0.336, 12.923], [2.662, 5.256, 16.169], [3.031, 4.42, 17.748], [7.14, 6.705, 16.208], [6.719, 4.073, 19.999], [3.286, 2.728, 17.302], [1.406, 6.598, 15.363], [6.349, 7.81, 17.275], [10.097, 8.038, 18.211], [8.487, 6.859, 21.784], [3.228, 0.572, 17.055], [10.044, 1.213, 17.755], [10.235, 9.566, 17.4], [2.825, 9.443, 16.683], [2.617, 7.561, 14.686], [4.602, 0.317, 18.104], [7.172, 2.976, 17.996], [6.684, 6.542, 20.032], [9.881, 2.913, 17.774], [4.9, 6.91, 21.755], [4.566, 5.284, 18.184], [3.324, 9.298, 20.02], [8.885, 7.205, 17.14], [1.03, 7.198, 17.072], [10.144, 1.03, 15.914]]}, "structure_after_r2SCAN": {"cell_angstrom": [10.5, 10.5, 31.0], "elements": "O O Si O Si Si Si O O O O Si O O O O O O O Si O Si O Si O Si Si O O Si O Si O O O O O Si O O Si O Si Si O O Si O O O O Si Si O O O Si O Si O O O O O O O O Si O Si Si O Hf O O Hf O Hf O O Hf O Hf O O O O O Hf Hf O O Hf O O O O Hf O O Hf O O O O O O O Hf Hf O O O O Hf O Hf O Hf Hf O O Hf Hf Hf O O Hf O O Hf O Hf O O O O Hf O Hf O O O O O Na O O W W O O W O W O W W O O O O Na O O O O O O O O", "tags": "011100011011011010010101011011011011110001000101111110110001100010011101221111111222212112211211212112111122122121222221122211212222211122112121111111111111111111111111111", "positions_angstrom": [[1.367, 3.552, 9.356], [0.609, 3.958, 11.834], [6.723, 5.141, 9.892], [5.478, 6.375, 15.376], [2.68, 0.043, 7.561], [1.785, 3.06, 7.86], [7.221, 2.867, 6.244], [6.05, 0.729, 13.886], [9.149, 10.016, 11.181], [1.906, 1.447, 7.793], [6.764, 8.712, 11.503], [5.511, 7.683, 11.493], [5.672, 4.278, 8.948], [8.325, 1.018, 18.026], [5.213, 7.41, 13.033], [3.459, 10.0, 8.907], [2.228, 3.181, 13.681], [0.466, 3.497, 6.934], [2.461, 7.602, 8.886], [4.5, 1.209, 13.825], [6.526, 1.433, 5.843], [9.21, 6.998, 13.427], [8.234, 2.994, 7.597], [7.569, 9.971, 10.875], [9.153, 5.465, 6.867], [5.21, 6.037, 13.843], [10.057, 1.403, 14.288], [6.089, 9.77, 7.077], [7.08, 0.862, 11.541], [7.343, 1.333, 13.078], [8.081, 5.749, 9.185], [10.436, 9.049, 11.218], [1.673, 1.577, 11.238], [5.876, 3.805, 6.457], [1.28, 9.528, 11.987], [9.775, 7.739, 12.025], [5.911, 6.318, 10.687], [1.697, 3.183, 10.898], [10.291, 7.312, 8.18], [7.688, 7.738, 7.655], [4.943, 3.433, 7.768], [0.908, 0.791, 13.695], [8.811, 6.591, 7.988], [9.366, 3.856, 6.714], [3.839, 0.305, 6.413], [4.073, 8.313, 10.999], [5.399, 0.698, 6.81], [3.852, 5.234, 13.478], [8.905, 5.432, 12.94], [6.388, 5.086, 13.344], [10.383, 7.423, 14.494], [0.776, 3.905, 13.461], [7.632, 4.42, 12.624], [5.242, 8.067, 8.867], [7.36, 4.207, 11.044], [3.169, 3.768, 11.321], [3.756, 8.474, 9.438], [8.5, 3.417, 5.325], [6.584, 8.789, 8.245], [4.69, 2.708, 13.235], [0.941, 5.277, 14.236], [1.533, 9.385, 7.264], [3.312, 3.668, 7.558], [7.314, 9.8, 9.294], [8.705, 0.712, 13.729], [0.505, 9.265, 9.657], [5.182, 1.82, 8.0], [1.865, 0.468, 12.435], [7.623, 2.911, 13.2], [3.534, 3.771, 12.914], [1.046, 8.33, 8.443], [10.067, 4.285, 20.16], [8.388, 9.909, 24.072], [4.89, 0.844, 25.599], [1.583, 1.083, 17.961], [1.604, 0.305, 20.18], [8.879, 8.935, 19.441], [4.944, 5.664, 20.258], [8.453, 9.681, 21.85], [3.102, 6.739, 19.995], [10.124, 2.893, 21.552], [10.136, 5.777, 23.79], [1.384, 4.658, 24.076], [3.138, 0.521, 23.788], [3.136, 5.768, 23.781], [7.916, 7.337, 14.408], [10.138, 0.526, 23.78], [8.304, 4.377, 21.983], [1.329, 5.587, 20.298], [6.638, 7.244, 25.172], [1.386, 0.843, 25.6], [10.102, 3.004, 14.068], [4.877, 0.408, 20.353], [1.383, 3.285, 25.55], [1.335, 1.842, 21.598], [0.836, 8.906, 19.579], [4.883, 3.286, 25.554], [8.364, 5.598, 20.355], [3.136, 3.242, 23.594], [1.428, 5.06, 18.296], [6.621, 2.98, 21.476], [8.385, 6.096, 25.606], [3.196, 4.225, 19.843], [1.479, 4.361, 21.923], [1.242, 7.096, 21.689], [3.195, 1.554, 20.02], [10.136, 8.5, 23.593], [6.637, 8.498, 23.589], [6.66, 8.226, 21.463], [10.138, 7.247, 25.178], [4.887, 6.095, 25.595], [4.881, 4.398, 21.879], [10.138, 3.25, 23.592], [10.196, 1.071, 19.7], [3.138, 7.241, 25.169], [3.137, 8.494, 23.585], [10.139, 1.993, 25.174], [6.639, 0.525, 23.782], [6.638, 1.991, 25.178], [3.146, 2.968, 21.483], [6.502, 1.63, 19.885], [8.388, 0.843, 25.6], [1.387, 9.908, 24.071], [3.138, 1.991, 25.178], [10.13, 8.32, 21.332], [4.896, 1.868, 21.824], [8.387, 8.538, 25.546], [3.095, 8.188, 21.463], [4.886, 8.536, 25.543], [8.389, 3.285, 25.548], [4.887, 4.653, 24.075], [6.638, 5.773, 23.784], [8.388, 4.66, 24.078], [3.915, 1.244, 15.339], [7.384, 5.354, 16.989], [10.084, 6.727, 19.637], [1.389, 8.537, 25.544], [4.888, 9.907, 24.072], [4.87, 9.638, 21.982], [8.107, 0.343, 20.047], [1.389, 6.096, 25.602], [8.404, 1.849, 21.489], [6.632, 3.246, 23.597], [6.464, 9.6, 20.009], [1.362, 9.679, 21.904], [4.111, 8.144, 17.924], [3.427, 0.4, 12.9], [2.708, 5.479, 16.132], [3.068, 4.627, 17.72], [7.152, 6.891, 16.195], [6.711, 4.306, 19.937], [3.326, 2.94, 17.234], [1.433, 6.763, 15.334], [6.318, 8.024, 17.196], [10.094, 8.264, 18.161], [8.492, 7.088, 21.703], [3.251, 0.788, 17.024], [10.062, 1.432, 17.702], [10.257, 9.796, 17.364], [2.872, 9.651, 16.671], [2.601, 7.761, 14.631], [4.643, 0.56, 18.056], [7.063, 3.184, 17.91], [6.674, 6.783, 19.98], [9.95, 3.137, 17.675], [4.889, 7.142, 21.689], [4.602, 5.494, 18.137], [3.313, 9.528, 19.954], [8.873, 7.493, 17.05], [1.031, 7.412, 17.011], [10.136, 1.204, 15.869]]}, "run_times": ["melt and quench of 2 cells with the learned potential PET-MAD, 64 runs (171 atoms): 2,325 to 6,696 s each on 4 vCPUs (AMD EPYC, Intel Xeon).", "r²SCAN relaxation, 127 runs (171 atoms): 141 to 1,203 s each on 16 vCPUs (AMD EPYC, Intel Xeon).", "HSE06 single point, 4 runs (171 atoms): 728 to 1,085 s each on 16 vCPUs (AMD EPYC, Intel Xeon)."]}